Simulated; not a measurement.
{"formula": "SrPtAuBi2", "space_group": "P2_1/m", "property": "Bader charges", "method": {"name": "r²SCAN+rVV10, with Bader's analysis of the density", "program": "our DFT code", "known_error": "In our tests on over 100 crystals, our DFT code's and VASP's mean charges of an element differed by 0.01 e in the median, and by about 0.3 e at most, in perchlorates, where our DFT code's match a calculation with all the electrons."}, "notes": ["Sites are numbered by element in the order of the structure's list, and are given only where an element's atoms differ by 0.05 e or more.", "A Bader charge is not an oxidation state: in a salt it's usually smaller, and in an alloy it also counts how the atoms share the space.", "Our own script averages the atoms' charges, and gives any maximum of the density on a bond between two like atoms of a non-metal or metalloid to those atoms.", "Electrons between the atoms, as in an electride, count as an atom's unless the density has a maximum there.", "The values leave out spin–orbit coupling."], "values": {"mean_charges_e": {"Sr": 1.46, "Pt": -0.94, "Au": -0.92, "Bi": 0.2}, "charges_of_unlike_sites_e": {"Bi1": 0.34, "Bi2": 0.06}, "mean_basin_volumes_Å3": {"Sr": 20.9, "Pt": 25.2, "Au": 30.2, "Bi": 28.2}}, "structure": {"cell": {"a": 5.082, "b": 4.651, "c": 11.244, "beta": 92.66}, "sites": [["Sr", "2e", 0.2068, 0.25, 0.2319], ["Pt", "2e", 0.8376, 0.25, 0.997], ["Au", "2e", 0.2415, 0.25, 0.6497], ["Bi", "2e", 0.3287, 0.25, 0.8941], ["Bi", "2e", 0.7398, 0.25, 0.5072]], "relaxed_in": "r²SCAN+rVV10", "starting_structure": "a calculated one, made by putting other elements into a structure from the Materials Project or the Crystallography Open Database and relaxing it with the learned potential PET-OMat"}, "ground_state": {"method": "r²SCAN+rVV10", "program": "our DFT code", "energy_above_hull_meV_per_atom": 84, "magnetic_order": "none"}, "run_times": {"this_property": ["Our DFT code, r²SCAN+rVV10 single point with Bader charges (10 atoms, 360 k-points): 20 s on 16 vCPUs (AMD EPYC)."]}}